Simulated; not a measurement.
{"formula": "V2Zn", "space_group": "Fmmm", "property": "electric field gradients and quadrupole couplings", "method": {"name": "r²SCAN", "program": "dft", "known_error": "In our tests on 74 crystals, 83 quadrupole couplings of various elements lay typically 10% from the measured ones, and within 25% four times in five, though small ones can be far off."}, "notes": ["The gradients are for atoms at rest. Vzz is the tensor's principal value of largest size. A coupling is the size of eQVzz/h, for the isotope's tabulated quadrupole moment Q (Stone, IAEA, INDC(NDS)-0833, 2021)."], "caution": "Some of these results are doubtful; see the notes after them.", "structure": {"cell": {"a": 3.181, "b": 3.97, "c": 12.708}, "sites": [["V", "8i", 0, 0, 0.3301], ["Zn", "4a", 0, 0, 0]], "relaxed_in": "r²SCAN", "starting_structure": "a calculated one from the Alexandria database"}, "values": {"sites": {"V": {"Vzz_1e21_V_per_m2": 2.38, "asymmetry": 0.86, "Vzz_axis": "along c", "isotope": "51V", "quadrupole_coupling_size_MHz": 3.0, "highest_NQR_line_MHz": 0.59}, "Zn": {"Vzz_1e21_V_per_m2": -5.25, "asymmetry": 0.75, "isotope": "67Zn", "quadrupole_coupling_size_MHz": 15.5, "highest_NQR_line_MHz": 4.27}}}, "ground_state": {"method": "r²SCAN", "program": "dft", "energy_above_hull_meV_per_atom": 0, "magnetic_order": "none"}, "notes_on_the_results": {"notes": ["By Löwdin's projections, V's d orbitals hold 4.09 electrons, and dxy + dx²−y² − (dxz + dyz)/2 − dz² is +0.18, with z along the axis of Vzz. These counts move charge from anions to cations, so they compare only between sites with like neighbours, and to about 0.03 electron. A positive imbalance makes Vzz more positive, but uneven p orbitals, which aren't counted, often outweigh it.", "At Zn, a coarser mesh of k-points may change the gradient by up to a quarter, or by 0.04 × 10²¹ V/m² where it is small.", "Where the asymmetry is near 1, Vzz's sign and axis say little."]}, "run_times": {"this_property": ["r²SCAN single point with electric field gradients (3 atoms, 24,192 k-points): 20 s on 16 vCPUs (AMD EPYC).", "r²SCAN single point with electric field gradients (3 atoms, 10,240 k-points): 28 s on 4 vCPUs (AMD EPYC).", "r²SCAN single point (3 atoms, 5,292 k-points): 26 s on 4 vCPUs (AMD EPYC).", "Together these used 8.9 vCPU-minutes."]}}